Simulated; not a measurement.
{"formula": "Tl2MnBrCl3", "space_group": "Immm", "property": "band gap", "method": {"name": "HSE06, without phonons or spin–orbit coupling, but for the values that name the coupling", "program": "dft", "known_error": "In our tests on 44 magnetic insulators of 3d metals, HSE06 missed the measured gap, mostly an edge of absorption, by 0.7 eV on average, and was usually too wide."}, "notes": ["Whether the gap is direct is judged in the zone of the magnetic cell, which is twice as large as the crystal's primitive cell and folds its bands.", "Excitations within a partly filled d shell can absorb light far below this gap.", "That is with the moments along c, and is only an estimate, since a magnet's band edges may be other states in the two methods.", "The remaining notes are on the crystal's structure and ground state.", "r²SCAN+U+rVV10 can choose the wrong magnetic order, or give one to a crystal that really has none."], "values": {"band_gap_eV": 4.2, "gap_type": "indirect", "least_direct_gap_eV": 4.3, "band_gap_with_spin_orbit_eV": 3.91, "sizes_of_the_largest_moments_within_atomic_spheres_μB": {"Mn": 4.42}}, "structure": {"cell": {"a": 4.968, "b": 5.244, "c": 15.7}, "sites": [["Tl", "4i", 0, 0, 0.3558], ["Mn", "2a", 0, 0, 0], ["Br", "2d", 0.5, 0, 0.5], ["Cl", "2b", 0, 0.5, 0.5], ["Cl", "4i", 0, 0, 0.1601]], "relaxed_in": "r²SCAN+U+rVV10 (U = 1.7 eV on Mn)", "starting_structure": "a calculated one from the Alexandria database"}, "ground_state": {"method": "r²SCAN+U+rVV10", "program": "dft", "energy_above_hull_meV_per_atom": 64, "band_gap_eV": 3.54, "band_gap_with_spin_orbit_eV": 3.25, "magnetic_order": "antiferromagnetic"}, "notes_on_the_results": {"notes": ["The gap with spin–orbit coupling is HSE06's, less the 0.29 eV that the coupling takes from the gap in r²SCAN+U+rVV10 on this structure."]}, "run_times": {"this_property": ["HSE06 single point with band energies (14 atoms, 20 k-points, bands at 6 k-points, spin-polarised): 73 s on 16 vCPUs (Intel Xeon)."]}}